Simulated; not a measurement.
{"formula": "NaSr3UO6", "space_group": "R-3c", "property": "band gap", "method": {"name": "HSE06, without phonons or spin–orbit coupling", "program": "dft", "known_error": "We have no test on such magnets, and in our tests on four magnetic dioxides of actinides HSE06 missed the measured gap by 0.3 eV on average."}, "notes": ["Spin–orbit coupling, which is left out, splits a partly filled f shell, and may change this gap markedly.", "The remaining notes are on the crystal's structure and ground state.", "The ground state's moments on uranium are the spins alone, without the orbital moments that spin–orbit coupling brings. The real moments on uranium, and their order, may be quite different, or they may vanish.", "r²SCAN+U can choose the wrong magnetic order, or give one to a crystal that really has none."], "caution": "The crystal's structure or ground state is in some doubt; see the notes after the results.", "values": {"band_gap_eV": 4.05, "gap_type": "direct", "valence_top_at": "Γ", "conduction_bottom_at": "Γ", "least_direct_gap_eV": 4.05, "band_gap_with_spin_orbit_eV": null, "sizes_of_the_largest_moments_within_atomic_spheres_μB": {"U": 0.87}}, "structure": {"cell": {"a": 10.142, "c": 11.822}, "sites": [["Na", "6a", 0, 0, 0.25], ["Sr", "18e", 0.3433, 0, 0.25], ["U", "6b", 0, 0, 0], ["O", "36f", 0.0343, 0.1897, 0.3969]], "relaxed_in": "r²SCAN+U (U = 1 eV on uranium)", "starting_structure": "a guess, made by putting other elements into another crystal's structure, and relaxing or resizing it with learned potentials"}, "ground_state": {"method": "r²SCAN+U", "program": "dft", "energy_above_hull_meV_per_atom": 0, "band_gap_eV": 2.84, "band_gap_with_spin_orbit_eV": 2.62, "magnetic_order": "ferromagnetic", "kind_of_order_is_decided_in_this_method": false}, "notes_on_the_results": {"notes": ["Both edges belong to the majority spin.", "HSE06 with spin–orbit coupling isn't set up here for magnets. The change that the coupling makes in r²SCAN+U would leave a gap of 3.83 eV, but what it does to this partly filled shell there needn't hold in HSE06.", "The remaining notes are on the crystal's structure and ground state.", "The magnetic order is undecided, since the lowest states are too close to rank with confidence.", "The gap depends on the order: in r²SCAN+U and on the same k-points, another state, with opposed spins and no net moment, has a gap that is 0.11 eV wider."]}, "run_times": {"this_property": ["HSE06 single point with band energies, 2 runs (22 atoms, 3×3×3 k-mesh, bands at 3 k-points, spin-polarised): 3.8 to 4.0 min each on 16 vCPUs (Intel Xeon).", "PBEsol+U single point, 2 runs (22 atoms, 2×2×2 k-mesh, spin-polarised): 13 to 17 s each on 4 vCPUs (Intel Xeon).", "PBEsol+U search for the lowest filling of the orbitals (22 atoms, 2×2×2 k-mesh, spin-polarised, light settings): 2.2 min on 4 vCPUs (Intel Xeon).", "Together these used 2.3 vCPU-hours."]}}